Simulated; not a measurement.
{"formula": "Cd3AsI2Br", "space_group": "Pm", "property": "effective masses", "method": {"name": "r²SCAN+rVV10 without spin–orbit coupling or phonons, as the bare bands' conductivity masses, averaged over each edge's carriers at 300 K", "program": "The DFT code and BoltzTraP2 26.3.1", "known_error": "In our tests against HSE06 with spin–orbit coupling, r²SCAN's mean masses were 8% off for the electrons of 12 semiconductors and 13% off for the holes of nine, which were mostly too light."}, "notes": ["A carrier's mass is the harmonic mean over directions.", "The distance to the next band is the least at one k-point, among the states within 0.1 eV of the edge.", "Spin–orbit coupling on its heavy atoms can change the masses markedly.", "The remaining notes are on the crystal's structure and ground state.", "The gap in r²SCAN+rVV10 is typically 20 to 30% too narrow, by our tests."], "structure": {"cell": {"a": 7.238, "b": 4.532, "c": 7.634, "beta": 90.97}, "sites": [["Cd", "1a", 0, 0, 0], ["Cd", "1a", 0.4865, 0, 0.7532], ["Cd", "1b", 0.0473, 0.5, 0.569], ["As", "1a", 0.1384, 0, 0.6967], ["I", "1b", 0.153, 0.5, 0.1981], ["I", "1b", 0.6372, 0.5, 0.5529], ["Br", "1a", 0.6441, 0, 0.0682]], "relaxed_in": "r²SCAN+rVV10", "starting_structure": "a calculated one, made by putting other elements into a structure from the Materials Project or the Crystallography Open Database and relaxing it with the learned potential PET-OMat"}, "values": {"electron_mass_mₑ": 0.18, "electron_masses_by_direction_mₑ": {"along b": 0.15, "at 15° from the normal to the ab plane": 0.19, "at 15° from a": 0.23}, "electron_density_of_states_mass_mₑ": 0.18, "effective_density_of_conduction_states_at_300_K_per_cm3": 1.9e+18, "conduction_bottom_at": "Γ", "distance_to_the_next_conduction_band_eV": 1.01, "hole_mass_mₑ": 0.44, "hole_masses_by_direction_mₑ": {"along b": 0.17, "at 19° from c": 2.4, "at 19° from the normal to the bc plane": 2.6}, "hole_density_of_states_mass_mₑ": 0.89, "effective_density_of_valence_states_at_300_K_per_cm3": 2.1e+19, "valence_top_at": "Γ", "distance_to_the_next_valence_band_eV": 0.16}, "ground_state": {"method": "r²SCAN+rVV10", "program": "dft", "energy_above_hull_meV_per_atom": 33, "magnetic_order": "none"}, "run_times": {"this_property": ["r²SCAN+rVV10 single point with band energies (7 atoms, 48 k-points, bands at 70 k-points): 38 s on 4 vCPUs (Intel Xeon).", "r²SCAN+rVV10 single point with band energies, 5 runs (7 atoms, 48 k-points): from 8 s (bands at 152 k-points) to 25 s (bands at 320 k-points) on 16 vCPUs, summing to 83 s.", "BoltzTraP2, band interpolation and Boltzmann transport (7 atoms, 3 bands, 656 irreducible k-points): 26 s on 4 vCPUs (AMD EPYC).", "Together these used 26 vCPU-minutes."]}}